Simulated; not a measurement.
{"formula": "KSmPdO3", "space_group": "C2/m", "property": "lattice thermal conductivity", "of": {"temperature_K": 300}, "method": {"name": "the phonons' Boltzmann equation with three-phonon, four-phonon and isotope scattering, and wave-like tunnelling between branches, on forces from r²SCAN", "program": "Our DFT code, phono3py 4.13 and FourPhonon 1.3, with our own scripts for the force constants", "known_error": "In our test of r²SCAN near 300 K on 44 crystals that are bonded in three dimensions, it lay typically 13% above single crystals' measured values and 50% above polycrystals', and one in ten was off by a factor of 2."}, "notes": ["The conductivity is a mean over directions, for the perfect lattice as it is at 0 K, whether or not that survives to this temperature.", "The force constants were fitted to the forces in 118 randomly displaced supercells, with Born charges found by perturbation theory in our DFT code with r²SCAN.", "The strongest bonds set the cubic forces' share, which says little of a loosely held atom.", "The carriers' medians are weighted by the heat that each mode carries, and that of the free path needn't be the product of the other two. These medians follow whichever modes still carry the heat, so more scattering can raise them.", "The carriers' speed along a direction is only its part that way, and the figures that name no direction are of the mean.", "Branches are counted from the lowest at each wavevector.", "The phonons' mesh has 910 wavevectors, and a listed mode's share of the heat is that of all its equivalent wavevectors together. The modes nearest Γ also stand for the longer waves that the mesh misses, so their shares, and those of the lowest frequencies, depend on the mesh.", "Tunnelling between branches is in the conductivity, and is left out of the shares of the heat and of the medians.", "The 4f levels of Sm, which scatter phonons and hold heat in a real crystal, are left out.", "Wavevectors q are in the reciprocal axes of the conventional cell.", "Our tests of these vibrations against measurement had no crystal with a partly filled 4f shell in the core.", "The remaining notes are on the crystal's structure and ground state.", "Sm is calculated as trivalent, with its 4f electrons held in the core, so their moment and levels are left out. Its PAW file is pslibrary's, regenerated with an added f projector that was set by agreement with VASP.", "Sm's empty 4f level may really lie below the conduction band, and narrow the gap."], "caution": "The crystal's structure or ground state is in some doubt; see the notes after the results.", "structure": {"cell": {"a": 13.119, "b": 3.922, "c": 7.361, "beta": 104.68}, "sites": [["K", "4i", 0.1433, 0, 0.0642], ["Sm", "4i", 0.1496, 0, 0.5774], ["Pd", "4i", 0.4933, 0, 0.7252], ["O", "4i", 0.0063, 0, 0.309], ["O", "4i", 0.3305, 0, 0.6325], ["O", "4i", 0.3474, 0, 0.2239]], "relaxed_in": "r²SCAN", "starting_structure": "a measured one from the Crystallography Open Database"}, "values": {"conductivity_W_per_m_K": 4.0, "conductivity_by_axis_W_per_m_K": {"a": 5.3, "b": 5.2, "c": 1.7}, "principal_conductivities_W_per_m_K": [1.6, 5.2, 5.4], "isotopically_pure_conductivity_W_per_m_K": 4.1, "conductivity_in_100_nm_grains_W_per_m_K": 2.8, "conductivity_by_axis_within_one_100_nm_grain_W_per_m_K": {"a": 3.4, "b": 3.8, "c": 1.2}, "frequency_below_which_heat_is_carried_in_100_nm_grains_cm-1": {"50%": 68, "90%": 326}, "percent_of_heat_by_the_lowest_three_branches_in_100_nm_grains": 62, "lattice_thermal_diffusivity_mm2_per_s": 1.8, "isochoric_heat_capacity_MJ_per_m3_K": 2.3, "heat_carriers": {"median_free_path_nm": 35, "median_speed_km_per_s": 2.9, "median_lifetime_ps": 11, "percent_of_heat_capacity_that_carries_half_the_heat": 0.65}, "heat_carriers_along_the_best_direction": {"median_speed_km_per_s": 2.7, "median_lifetime_ps": 13, "percent_of_heat_capacity_that_carries_half_the_heat": 0.27}, "heat_carriers_along_the_worst_direction": {"median_speed_km_per_s": 1.7, "median_lifetime_ps": 15, "percent_of_heat_capacity_that_carries_half_the_heat": 0.19}, "frequency_below_which_heat_is_carried_cm-1": {"50%": 51, "90%": 197}, "percent_of_heat_by_frequency_cm-1": {"0 to 100": 77, "100 to 200": 13, "200 to 300": 3, "300 to 400": 1, "400 to 500": 1, "500 to 600": 2, "over 600": 4}, "percent_of_heat_by_branch": {"1": 15, "2": 29, "3": 30, "4": 2, "5": 2, "6": 1, "7 to 36": 21}, "modes_that_carry_the_most_heat": [{"branch": 2, "at": "q = (1/5, 0, 0)", "equivalent_wavevectors": 2, "frequency_cm-1": 17, "speed_km_per_s": 3.2, "lifetime_ps": 230, "percent_of_heat": 4.5}, {"branch": 3, "at": "q = (1/5, 1/13, 0)", "equivalent_wavevectors": 4, "frequency_cm-1": 50, "speed_km_per_s": 5.7, "lifetime_ps": 26, "percent_of_heat": 3.6}, {"branch": 3, "at": "q = (1/5, 0, 0)", "equivalent_wavevectors": 2, "frequency_cm-1": 32, "speed_km_per_s": 6.0, "lifetime_ps": 38, "percent_of_heat": 2.6}, {"branch": 3, "at": "q = (1/5, 0, −1/7)", "equivalent_wavevectors": 2, "frequency_cm-1": 32, "speed_km_per_s": 5.0, "lifetime_ps": 40, "percent_of_heat": 2.4}, {"branch": 3, "at": "q = (0, 1/13, 0)", "equivalent_wavevectors": 2, "frequency_cm-1": 42, "speed_km_per_s": 6.1, "lifetime_ps": 24, "percent_of_heat": 2.4}, {"branch": 2, "at": "q = (0, 1/13, 0)", "equivalent_wavevectors": 2, "frequency_cm-1": 21, "speed_km_per_s": 3.2, "lifetime_ps": 79, "percent_of_heat": 2.1}, {"branch": 3, "at": "q = (1/5, 1/13, −1/7)", "equivalent_wavevectors": 4, "frequency_cm-1": 50, "speed_km_per_s": 5.4, "lifetime_ps": 15, "percent_of_heat": 1.9}, {"branch": 3, "at": "q = (0, 1/13, 1/7)", "equivalent_wavevectors": 4, "frequency_cm-1": 45, "speed_km_per_s": 5.5, "lifetime_ps": 13, "percent_of_heat": 1.7}], "heat_capacity_weighted_anharmonic_linewidth_percent_of_frequency": 4.0, "cubic_forces_at_classical_thermal_displacements_percent_of_harmonic": 18, "four_phonon_percent_of_heat_carrying_phonons_scattering": 8, "tunnelling_percent_of_conductivity": 7}, "ground_state": {"method": "r²SCAN", "program": "our DFT code", "energy_above_hull_meV_per_atom": 0, "magnetic_order_without_4f_moments": "none"}, "notes_on_the_results": {"notes": ["The direction of the lowest principal value lies 4° from the normal to a and b.", "The conductivity would be 10% higher without four-phonon scattering, and unchanged in the relaxation-time approximation.", "Our own correction for the longest sound waves, which phono3py's mesh samples poorly, gives 12% of the conductivity.", "The grains' walls are taken to scatter every phonon. The conductivity in grains includes 0.30 W/(m K) of tunnelling, which was calculated again with the walls' scattering added to the modes' widths. The values by axis within one grain include tunnelling.", "Tunnelling isn't calculated again for the mean values without four-phonon scattering and with one isotope of each element, but is held at 0.30 W/(m K).", "By the fitted force constants, the lowest optical mode at Γ is 83 cm⁻¹, moving the atoms mostly along b, with 68% of its kinetic energy on Sm, 14% on K and 12% on Pd; and the lowest mode of the waves that double the cell, at q = (0, 0, 1/2), is 35 cm⁻¹, moving the atoms mostly along b, with 57% of its kinetic energy on Sm, 29% on Pd and 13% on O. Under 40 cm⁻¹ the fit can be off by tens of cm⁻¹, and can hide a weak instability. A mode can be low because its atoms are heavy, so these shares needn't show which atom is held most loosely.", "A separate calculation of its harmonic spectrum, by frozen waves, found no imaginary mode at its own wavevectors.", "The remaining notes are on the crystal's structure and ground state.", "In our tests on compounds of Rh, Ir, Pd, Pt or Au with oxygen or a halogen, so narrow a gap in r²SCAN was typically 45 to 65% narrower than HSE06's, which may itself be too wide."]}, "run_times": {"this_property": ["Drawing of randomly displaced supercells: 2 s on 4 vCPUs (AMD EPYC).", "Our DFT code, r²SCAN single point, 100 runs: from 9 s (48 atoms, 2×2×2 k-mesh) to 38 s (60 atoms, 3×3×3 k-mesh) on 16 vCPUs (AMD EPYC), summing to 23 min.", "Our DFT code, r²SCAN single point, 22 runs (36 atoms): from 22 s (2×2×2 k-mesh) to 34 s (12 k-points) on 4 vCPUs (AMD EPYC), summing to 9.7 min.", "Our DFT code, r²SCAN DFPT permittivity and Born charges with their ground state (12 atoms, 128 k-points, 864-point k-mesh for the field's response in a reduced basis, 1,008-point k-mesh for the sum of the electric susceptibility): 7.2 min on 16 vCPUs (AMD EPYC).", "phono3py and FourPhonon, phonon Boltzmann transport with three-phonon scattering and randomly sampled four-phonon processes, after a fit of force constants to given forces (12 atoms, 910 three-phonon q-points): 7.0 min on 16 vCPUs (AMD EPYC).", "Together these used 11 vCPU-hours."]}}